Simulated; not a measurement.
{"formula": "(C6H8N2)(C6Br2F4)", "space_group": "P-1", "property": "relaxed structure and formation energy", "method": {"name": "r²SCAN+rVV10", "program": "dft", "known_error": "On molecular and organic crystals with hydrogen in our tests, none with a Hubbard U, it put 14 formation energies 0.1 eV per atom below their measured enthalpies, and made volumes 5% too small, on average. Its competing phases and elements may have used any of our builds. Put on one zero, their energies agreed within 0.13 meV per atom in nine of ten, but about one magnetic run in fifty ended in another state."}, "notes": ["The hull is built from a list of measured and predicted phases of these elements, in the same method. Most of those were relaxed by a learned potential and then loosely by DFT, which in a few left the potential's cell as it was.", "The formation energy leaves out zero-point energy, which matters with so much hydrogen.", "The cohesive energy is relative to free atoms, and not to free molecules.", "An organic compound can lie far above the hull and still keep, since its bonds change only over high barriers.", "A label such as C1 counts that element's sites, in the structure's order.", "The formation energy is relative to graphite, H₂ molecules, N₂ molecules, solid Br₂ and F₂ molecules.", "Our list of phases has no other structure of this formula, so none was compared.", "In a crystal of molecules, the gap in r²SCAN+rVV10 was typically 35 to 45% narrower than by G₀W₀ in our tests."], "values": {"formation_energy_eV_per_atom": -0.278, "energy_above_hull_meV_per_atom": 345, "cohesive_energy_eV_per_atom": 4.82, "band_gap_eV": 3.2, "gap_is_direct": false, "least_direct_gap_eV": 3.33, "density_g_per_cm3": 2.14, "volume_Å3_per_atom": 11.52, "magnetic_order": "none", "dimensions_of_bonding": 0, "is_polar": false, "nearest_neighbours_Å": {"C–H": 1.08, "C–F": 1.33, "C–N": 1.33, "C–C": 1.39, "C–Br": 1.88}, "neighbours": {"C1": "1 H at 1.08 Å, 1 N at 1.33 Å and 1 C at 1.40 Å (N–C–C 123°)", "C2": "1 N at 1.34 Å and 2 C at 1.40 and 1.49 Å", "C3 and C5": "1 F at 1.33 Å and 2 C at 1.39 Å", "C4": "3 H at 1.09 Å and 1 C at 1.49 Å", "C6": "2 C at 1.39 Å (118° apart) and 1 Br at 1.88 Å", "H1, H2, H3 and H4": "1 C at 1.08 to 1.09 Å", "N": "2 C at 1.33 and 1.34 Å (118° apart)", "Br": "1 C at 1.88 Å", "F1 and F2": "1 C at 1.33 Å"}, "lowest_mixture_of_other_formulas": [{"formula": "C", "share_of_atoms": 0.42}, {"formula": "NH4(HF)3F", "space_group": "R3c", "share_of_atoms": 0.327, "formation_energy_eV_per_atom": -1.365, "structure_is_from": "the Materials Project"}, {"formula": "NH4Br3", "space_group": "Pnma", "share_of_atoms": 0.191, "formation_energy_eV_per_atom": -0.467, "structure_is_by_analogy": true}, {"formula": "CF4", "space_group": "C2/c", "share_of_atoms": 0.043, "formation_energy_eV_per_atom": -2.036, "structure_is_from": "the Materials Project"}, {"formula": "N2", "space_group": "P4_2/mnm", "share_of_atoms": 0.02, "formation_energy_eV_per_atom": -0.047, "structure_is_from": "the Materials Project"}], "energy_above_that_mixture_meV_per_atom": 345}, "measured": ["Measured at 106 K: a = 4.800 Å, b = 6.604 Å, c = 10.952 Å, α = 83.80°, β = 84.12° and γ = 79.07° (Peloquin et al., CrystEngComm, 2021; COD 7243314). The relaxed volume is 4.5% smaller. In the measured cell, the relaxed fractional coordinates put every atom but H within 0.07 Å of its measured place, and every H within 0.22 Å. A measured place of H is often rough, above all where it was found with X-rays, which hardly see H and put it too near the atom that it is bonded to.", "Measured: volume 12.06 Å³/atom (106 K, diffraction)."], "structure": {"cell": {"a": 4.682, "b": 6.52, "c": 10.866, "alpha": 83.39, "beta": 84.09, "gamma": 79.09}, "sites": [["C", "2i", 0.0977, 0.004, 0.3811], ["C", "2i", 0.1678, 0.1447, 0.4558], ["C", "2i", 0.2839, 0.6208, 0.933], ["C", "2i", 0.3502, 0.3047, 0.4061], ["C", "2i", 0.3876, 0.7024, 0.0284], ["C", "2i", 0.395, 0.4181, 0.903], ["H", "2i", 0.1776, 0.0062, 0.2837], ["H", "2i", 0.2177, 0.4624, 0.4019], ["H", "2i", 0.448, 0.2766, 0.3128], ["H", "2i", 0.5232, 0.3027, 0.4667], ["N", "2i", 0.0669, 0.138, 0.5756], ["Br", "2i", 0.2589, 0.3122, 0.7702], ["F", "2i", 0.0732, 0.7408, 0.8697], ["F", "2i", 0.2735, 0.8973, 0.054]], "relaxed_in": "r²SCAN+rVV10", "before_relaxation": {"source": "a measured one from the Crystallography Open Database", "space_group": "P-1", "cell": {"a": 4.8, "b": 6.604, "c": 10.952, "alpha": 83.8, "beta": 84.12, "gamma": 79.07}, "sites": [["C", "2i", 0.0952, 0.0014, 0.3824], ["C", "2i", 0.1597, 0.1431, 0.4557], ["C", "2i", 0.2896, 0.6206, 0.9353], ["C", "2i", 0.3382, 0.3013, 0.4051], ["C", "2i", 0.3914, 0.6973, 0.03], ["C", "2i", 0.3965, 0.4208, 0.9028], ["H", "2i", 0.165, 0.006, 0.3], ["H", "2i", 0.2214, 0.4367, 0.4014], ["H", "2i", 0.42, 0.2716, 0.3238], ["H", "2i", 0.488, 0.297, 0.4577], ["N", "2i", 0.0625, 0.1403, 0.5743], ["Br", "2i", 0.26, 0.3182, 0.7717], ["F", "2i", 0.0818, 0.7408, 0.8728], ["F", "2i", 0.2805, 0.8911, 0.0579]]}}, "notes_on_the_results": {"notes": ["DFT reaches this structure both by itself and after a learned potential has taken the relaxation's first steps. No distortion of lower symmetry was looked for, except any that an order of spins or orbitals brings, so the crystal may be unstable against one.", "The strongest bonds, judged by their lengths, form separate C₆H₈N₂ and C₆Br₂F₄ groups, and the shortest contact between those is H–F at 2.43 Å. Between atoms other than H it is F–F at 2.76 Å.", "No moments survive from a start with parallel spins.", "The band gap is indirect, from the zone-boundary point k = (0.5, 0.5, 0) to the zone-boundary point k = (0, 0.5, 0). The least direct gap lies at the zone-boundary point k = (0, 0.5, 0). Here k is in the reciprocal axes of the conventional cell."]}, "run_times": {"relaxation_and_ground_state": ["The learned potential PET-MAD, first guess at the structure, which DFT may not use (28 atoms): 20 s on 4 vCPUs (AMD EPYC).", "r²SCAN+rVV10 single point, 2 runs (28 atoms, spin-polarised): 8 s (24 k-points) and 9 s (30 k-points) on 16 vCPUs (AMD EPYC).", "r²SCAN+rVV10 relaxation, 5 runs (28 atoms): from 7 s (30 k-points, 2 steps) to 29 s (24 k-points, 16 steps) on 16 vCPUs (AMD EPYC), summing to 80 s.", "r²SCAN+rVV10 single point with band energies, 3 runs (28 atoms, 30 k-points): from 7 s (bands at 15 k-points) to 15 s (bands at 128 k-points) on 16 vCPUs (AMD EPYC), summing to 35 s.", "Together these used 37 vCPU-minutes."]}}